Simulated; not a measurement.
{"formula": "YPd4Si2", "space_group": "P4_2/mnm", "property": "optical response and colour of a metal", "method": {"name": "r²SCAN", "program": "dft", "known_error": "In our tests on 21 metals, its reflectance near 633 nm missed the measured one by 4 percentage points in the median, but by 19 to 28 in copper, TiN and AuAl₂, and in an earlier test by 38 in VN."}, "notes": ["The spectrum is that of independent particles, without local fields or spin–orbit coupling. The free electrons' damping isn't calculated, but taken as 0.1 eV. The transitions between bands are smeared by 0.1 eV, and their lifetimes, which would smooth peaks and dips, are left out.", "A reflectance is a flat surface's at normal incidence, and the colour is that of its mirror reflection in daylight. They and ε are means over polarisations. The film is free-standing and has that mean ε, and the sunlight is AM1.5G. The sphere is far smaller than the wavelength, and a value for a range is a mean over photon energy.", "The lowest plasmon is taken as the first energy at which ε₁ rises through zero with an ε₂ under 2, or under 5 if that zero is sharp. The strongest peak of energy loss can lie far higher. Over 8 eV ε₁ often grazes zero, so the plasmon can be many eV wide, and another zero could have counted. Its energy hasn't been tested against measurement."], "structure": {"cell": {"a": 7.83, "c": 3.709}, "sites": [["Y", "2a", 0, 0, 0], ["Pd", "8i", 0.1795, 0.5739, 0], ["Si", "4f", 0.2733, 0.2733, 0]], "relaxed_in": "r²SCAN", "starting_structure": "a calculated one from the Alexandria database"}, "values": {"unscreened_plasma_energy_of_free_electrons_eV": 4.16, "least_unscreened_plasma_energy_over_polarisations_eV": 3.86, "polarisation_of_plasmon_and_onset": "along c", "lowest_plasmon_eV": 15.72, "interband_onset_eV": null, "reflectance_percent": {"450 nm": 48, "550 nm": 54, "633 nm": 60, "650 nm": 62}, "permittivity_at_633_nm": {"ε1": -7.9, "ε2": 14}, "interband_ε2": {"0.5 eV": 67, "0.75 eV": 54, "1 eV": 36, "1.25 eV": 26, "1.5 eV": 28, "2 eV": 13, "3 eV": 9.1, "5 eV": 6.9}, "plasmonic_quality_−ε1/ε2_at_633_nm": 0.56, "colour_CIELAB": {"L*": 79, "a*": 3, "b*": 6, "C*": 7}, "sunlight_absorbed_by_an_opaque_piece_percent": 38, "daylight_through_a_10_nm_film_percent": 34, "width_of_hyperbolic_range_eV": 0.0, "absorption_of_a_small_sphere_in_water_um2_per_um3": {"400 to 700 nm": 23, "700 to 1350 nm": 5.1}, "mean_interband_ε2_from_800_to_2500_nm": 41}, "ground_state": {"method": "r²SCAN", "program": "dft", "energy_above_hull_meV_per_atom": 32, "magnetic_order": "none"}, "notes_on_the_results": {"notes": ["The free electrons' plasma energy is 4.16 eV (3.9 across c and 4.7 along c). The plasmon is given for light polarised along c, where the crystal conducts best. That polarisation's ε₁ first rises through zero at 3.31 eV, but with an ε₂ of 6.9 that is too damped to count as a plasmon. The lowest zero that is sharp, or has little loss, is the plasmon at 15.72 eV.", "For light polarised along c, the ε₂ of the transitions between bands is already over 1 at 0.3 eV, the lowest energy that is looked at, so no onset is given. A clear window, in which it stays under 1 just above the plasmon, is looked for only where the plasmon lies under 5 eV.", "At 633 nm, by axis, ε is −5.4 + 12i across c and −13 + 19i along c. Depending on the polarisation, it reflects 56% across c and 69% along c, a contrast of 12 points by the unrounded values.", "The absorption of a small sphere of it in water has no strong, clear peak between 0.5 and 5 eV, but rises to 61 μm² per μm³ by 5 eV. The sphere's plasmon needs ε₁ near −3.5 and a small ε₂.", "From 3.47 eV to 4.57 eV, ε₁ is negative for one polarisation and positive for another, and that is the widest of several such stretches. But to count as hyperbolic it has to be larger in size than ε₂ in both, and no such range is 0.05 eV wide. Within that stretch it comes nearest at 3.71 eV, where ε is 0.91 + 7.7i across c and −0.91 + 7.8i along c."]}, "run_times": {"this_property": ["r²SCAN single point with independent-particle optics (14 atoms, 252 k-points, 63-point k-mesh for the optics, 213 bands, k·p interpolation between the k-points): 2.5 min on 4 vCPUs (Intel Xeon)."]}}